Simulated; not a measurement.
{"formula": "Na2CdMnBr6", "space_group": "R3", "property": "effective masses", "method": {"name": "r²SCAN+U+rVV10 without spin–orbit coupling or phonons, as the bare bands' conductivity masses, averaged over each edge's carriers at 300 K", "program": "The DFT code and BoltzTraP2 26.3.1", "known_error": "We have no test on magnets, whose masses depend strongly on the functional and the U."}, "notes": ["A carrier's mass is the harmonic mean over directions.", "The distance to the next band is the least at one k-point, among the states within 0.1 eV of the edge.", "The masses are averaged over magnetic domains.", "The moments are held in their order, which a real crystal may have lost at 300 K. Another order, even of nearly the same energy, can halve or double a heavy mass.", "These masses can depend strongly on the U, and with the same U two codes differed by a quarter in one of our tests. Real carriers in such a crystal may hop as small polarons, which are left out.", "The remaining notes are on the crystal's structure and ground state.", "In our tests on five chlorides and bromides, the gap in r²SCAN with a U was up to 1.5 eV too narrow.", "r²SCAN+U+rVV10 can choose the wrong magnetic order, or give one to a crystal that really has none."], "values": {"electron_mass_mₑ": 0.42, "electron_masses_by_direction_mₑ": {"in the ab plane": 0.45, "along c": 0.36}, "electron_density_of_states_mass_mₑ": 0.4, "effective_density_of_conduction_states_at_300_K_per_cm3": 6.4e+18, "distance_to_the_next_conduction_band_of_its_spin_eV": 0.67, "hole_mass_mₑ": 1.5, "hole_masses_by_direction_mₑ": {"in the ab plane": 1.7, "along c": 1.2}, "hole_density_of_states_mass_mₑ": 2.4, "effective_density_of_valence_states_at_300_K_per_cm3": 9.5e+19, "distance_to_the_next_valence_band_of_its_spin_eV": 0.12}, "structure": {"cell": {"a": 7.105, "c": 18.82}, "sites": [["Na", "3a", 0, 0, 0], ["Na", "3a", 0, 0, 0.4979], ["Cd", "3a", 0, 0, 0.198], ["Mn", "3a", 0, 0, 0.6967], ["Br", "9b", 0.0397, 0.3368, 0.7713], ["Br", "9b", 0.0442, 0.695, 0.2734]], "relaxed_in": "r²SCAN+U+rVV10 (U = 1.7 eV on Mn)", "starting_structure": "a calculated one from the Alexandria database"}, "ground_state": {"method": "r²SCAN+U+rVV10", "program": "dft", "energy_above_hull_meV_per_atom": 41, "magnetic_order": "antiferromagnetic"}, "notes_on_the_results": {"notes": ["The magnetic cell is twice as large as the crystal's primitive cell. That folds the bands, so the next band can be the same one, brought from another wavevector."]}, "run_times": {"this_property": ["r²SCAN+U+rVV10 single point with band energies, 6 runs (20 atoms, 100 k-points, spin-polarised): from 77 s (bands at 50 k-points) to 5.5 min (bands at 320 k-points) on 16 vCPUs (Intel Xeon), summing to 20 min.", "BoltzTraP2, band interpolation and Boltzmann transport (20 atoms, 6 bands, 660 irreducible k-points): 21 s on 4 vCPUs (AMD EPYC).", "Together these used 5.3 vCPU-hours."]}}